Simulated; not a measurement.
{"formula": "NbRh2Al3", "space_group": "P4/mmm", "property": "optical response and colour of a metal", "method": {"name": "r²SCAN", "program": "dft", "known_error": "In our tests on 21 metals, its reflectance near 633 nm missed the measured one by 4 percentage points in the median, but by 19 to 28 in copper, TiN and AuAl₂, and in an earlier test by 38 in VN."}, "notes": ["The spectrum is that of independent particles, without local fields or spin–orbit coupling. The free electrons' damping isn't calculated, but taken as 0.1 eV. The transitions between bands are smeared by 0.1 eV, and their lifetimes, which would smooth peaks and dips, are left out.", "A reflectance is a flat surface's at normal incidence, and the colour is that of its mirror reflection in daylight. They and ε are means over polarisations. The film is free-standing and has that mean ε, and the sunlight is AM1.5G. The sphere is far smaller than the wavelength, and a value for a range is a mean over photon energy.", "The lowest plasmon is taken as the first energy at which ε₁ rises through zero with an ε₂ under 2, or under 5 if that zero is sharp. The strongest peak of energy loss can lie far higher. Over 8 eV ε₁ often grazes zero, so the plasmon can be many eV wide, and another zero could have counted. Its energy hasn't been tested against measurement."], "values": {"unscreened_plasma_energy_of_free_electrons_eV": 4.38, "least_unscreened_plasma_energy_over_polarisations_eV": 4.09, "polarisation_of_plasmon_and_onset": "none, as they are those of the mean ε", "lowest_plasmon_eV": 19.37, "interband_onset_eV": null, "reflectance_percent": {"450 nm": 49, "550 nm": 52, "633 nm": 54, "650 nm": 55}, "permittivity_at_633_nm": {"ε1": -2.2, "ε2": 19}, "interband_ε2": {"0.5 eV": 48, "0.75 eV": 35, "1 eV": 32, "1.25 eV": 27, "1.5 eV": 26, "2 eV": 18, "3 eV": 14, "5 eV": 6.2}, "plasmonic_quality_−ε1/ε2_at_633_nm": 0.12, "colour_CIELAB": {"L*": 77, "a*": 0, "b*": 3, "C*": 3}, "sunlight_absorbed_by_an_opaque_piece_percent": 43, "daylight_through_a_10_nm_film_percent": 26, "width_of_hyperbolic_range_eV": 0.0, "absorption_of_a_small_sphere_in_water_um2_per_um3": {"400 to 700 nm": 16, "700 to 1350 nm": 5.3}, "mean_interband_ε2_from_800_to_2500_nm": 32}, "structure": {"cell": {"a": 2.952, "c": 9.883}, "sites": [["Nb", "1a", 0, 0, 0], ["Rh", "2g", 0, 0, 0.3473], ["Al", "1d", 0.5, 0.5, 0.5], ["Al", "2h", 0.5, 0.5, 0.197]], "relaxed_in": "r²SCAN", "starting_structure": "a calculated one from the Alexandria database"}, "ground_state": {"method": "r²SCAN", "program": "dft", "energy_above_hull_meV_per_atom": 30, "magnetic_order": "none"}, "notes_on_the_results": {"notes": ["The free electrons' plasma energy is 4.38 eV (4.5 across c and 4.1 along c). The mean ε₁ first rises through zero at 1.36 eV, but with an ε₂ of 26 that is too damped to count as a plasmon. The lowest zero that is sharp, or has little loss, is the plasmon at 19.37 eV.", "Up to 8 eV, the mean ε₂ of the transitions between bands has a local peak of 8.4 at 6.9 eV. It is already over 1 at 0.3 eV, the lowest energy that is looked at, so no onset is given. A clear window, in which it stays under 1 just above the plasmon, is looked for only where the plasmon lies under 5 eV.", "At 633 nm, by axis, ε is −0.26 + 16i across c and −6.1 + 25i along c. Depending on the polarisation, it reflects 50% across c and 62% along c, a contrast of 12 points.", "The absorption of a small sphere of it in water has no strong, clear peak between 0.5 and 5 eV, but rises to 75 μm² per μm³ by 5 eV. The sphere's plasmon needs ε₁ near −3.5 and a small ε₂.", "From 1.98 eV to 3.12 eV, ε₁ is negative for one polarisation and positive for another, and that is the widest of several such stretches. But to count as hyperbolic it has to be larger in size than ε₂ in both, and no such range is 0.05 eV wide. Within that stretch it comes nearest at 2.56 eV, where ε is 2.8 + 15i across c and −5.0 + 14i along c."]}, "run_times": {"this_property": ["r²SCAN single point with independent-particle optics (6 atoms, 726 k-points, 363-point k-mesh for the optics, 72 bands, k·p interpolation between the k-points): 44 s on 4 vCPUs (AMD EPYC)."]}}